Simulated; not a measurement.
{"formula": "Tl2SeO3", "space_group": "C2/m", "property": "Bader charges", "method": {"name": "r²SCAN+rVV10, with Bader's analysis of the density", "program": "our DFT code", "known_error": "In our tests on over 100 crystals, our DFT code's and VASP's mean charges of an element differed by 0.01 e in the median, and by about 0.3 e at most, in perchlorates, where our DFT code's match a calculation with all the electrons."}, "notes": ["A Bader charge is not an oxidation state: in a salt it's usually smaller, and in an alloy it also counts how the atoms share the space.", "Our own script averages the atoms' charges, and gives any maximum of the density on a bond between two like atoms of a non-metal or metalloid to those atoms.", "The values leave out spin–orbit coupling.", "The remaining notes are on the crystal's structure and ground state.", "The gap in r²SCAN+rVV10 is typically 20 to 30% too narrow, by our tests.", "With spin–orbit coupling a gap in r²SCAN+rVV10 is usually too narrow, so it needn't be nearer the real one than the gap without."], "values": {"mean_charges_e": {"Tl": 0.75, "Se": 1.97, "O": -1.15}, "mean_basin_volumes_Å3": {"Tl": 29.2, "Se": 16.9, "O": 15.4}}, "structure": {"cell": {"a": 12.02, "b": 5.84, "c": 7.246, "beta": 107.17}, "sites": [["Tl", "4i", 0.0236, 0, 0.2321], ["Tl", "4i", 0.3561, 0, 0.1821], ["Se", "4i", 0.294, 0, 0.6746], ["O", "4i", 0.1484, 0, 0.5704], ["O", "8j", 0.1855, 0.2749, 0.1675]], "relaxed_in": "r²SCAN+rVV10", "starting_structure": "a calculated one from the Alexandria database"}, "ground_state": {"method": "r²SCAN+rVV10", "program": "our DFT code", "energy_above_hull_meV_per_atom": 14, "magnetic_order": "none"}, "notes_on_the_results": {"notes": ["The remaining notes are on the crystal's structure and ground state.", "The crystal's relaxation began in space group P-1 with 12 atoms in the primitive cell, and ended within 0.03 Å of the higher symmetry of space group C2/m.", "The crystal lies 14 meV per atom above another structure of this formula, one from OQMD in space group P2_1/c."]}, "run_times": {"this_property": ["Our DFT code, r²SCAN+rVV10 single point with Bader charges (12 atoms, 180 k-points): 12 s on 16 vCPUs (Intel Xeon)."]}}